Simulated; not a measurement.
{"formula": "Cs5TlBr6", "space_group": "C2/m", "property": "refractive index and optical absorption", "method": {"name": "r²SCAN with spin–orbit coupling, by independent particles, with the shift that would give HSE06's gap without the coupling, and without excitons, local fields or phonons", "program": "dft", "known_error": "In our tests it missed 15 measured gaps of compounds of Tl, Pb or Bi by 0.4 eV on average, mostly too low, and eight refractive indices were 4% too high."}, "notes": ["Each transition is smeared by 0.1 eV, which limits how well an onset is placed.", "In our tests on five halides of Tl or Pb, HSE06's gap with the coupling was 0.4 to 1.0 eV narrower than the measured one.", "The remaining notes are on the crystal's structure and ground state.", "Without spin–orbit coupling, the gap in r²SCAN+rVV10 of a halide of Tl or Pb is typically about 10% too narrow.", "With spin–orbit coupling a gap in r²SCAN+rVV10 is usually too narrow, so it needn't be nearer the real one than the gap without."], "structure": {"cell": {"a": 8.716, "b": 15.089, "c": 8.706, "beta": 109.54}, "sites": [["Cs", "2a", 0, 0, 0], ["Cs", "4g", 0, 0.3295, 0], ["Cs", "4h", 0, 0.1654, 0.5], ["Tl", "2d", 0, 0.5, 0.5], ["Br", "4i", 0.2645, 0, 0.744], ["Br", "8j", 0.2384, 0.341, 0.7398]], "relaxed_in": "r²SCAN+rVV10", "starting_structure": "a calculated one from the Alexandria database"}, "values": {"refractive_index_at_long_wavelengths": 1.71, "electronic_permittivity": 2.92, "refractive_index_at_589_nm": 1.75, "birefringence_at_long_wavelengths": 0.001, "birefringence_at_589_nm": 0.002, "abbe_number": 26, "onset_of_direct_absorption_at_1_per_μm_eV": 4.75, "onset_above_band_gap_eV": 0.0, "onset_of_direct_absorption_at_10_per_μm_eV": 4.75, "direct_absorption_at_589_nm_per_μm": 0, "efficiency_of_an_ideal_solar_cell_0.5_μm_thick_by_direct_absorption_percent": 0.0}, "ground_state": {"method": "r²SCAN+rVV10", "program": "dft", "energy_above_hull_meV_per_atom": 47, "magnetic_order": "none"}, "notes_on_the_results": {"notes": ["Every transition is moved up by 0.47 eV, which without the coupling would make the least direct gap 5.22 eV, as in HSE06. The coupling narrows r²SCAN's least direct gap by 0.46 eV, to 4.29 eV, which the shift makes 4.75 eV. It narrows r²SCAN's band gap by 0.46 eV, and the same change turns the 5.22 eV in HSE06 into 4.75 eV.", "Up to 12 eV, the mean ε₂, smoothed by 0.1 eV, has peaks of 1.9 at 4.9 eV, 2.4 at 5.5 eV, 3.1 at 6.5 eV and 3.5 at 9.4 eV.", "Without the coupling, by the same functional and shift, absorption would reach 1 per μm at 5.22 eV, which is at its band gap of 5.22 eV; the index at 589 nm would be 1.74; the Abbe number would be 28.4; a film's efficiency would be 0.0%."]}, "run_times": {"this_property": ["r²SCAN single point, 2 runs (12 atoms): 18 s (3×3×3 k-mesh) and 41 s (80 k-points) on 4 vCPUs (Intel Xeon).", "r²SCAN single point with band energies, 2 runs (12 atoms, 3×3×3 k-mesh): 12 s (bands at 43 k-points) and 25 s (bands at 77 k-points) on 16 vCPUs (Intel Xeon).", "r²SCAN single point with band energies (12 atoms, 3×3×3 k-mesh, bands at 17 k-points): 25 s on 4 vCPUs (Intel Xeon).", "HSE06 single point with band energies (12 atoms, 12 k-points, bands at 5 k-points): 27 s on 16 vCPUs (Intel Xeon).", "r²SCAN+SOC single point with band energies (12 atoms, 3×3×3 k-mesh, with a search for the band edges over many further k-points): 20 s on 16 vCPUs (Intel Xeon).", "r²SCAN+SOC single point with independent-particle optics (12 atoms, 4×4×4 k-mesh, 8×8×8 k-mesh for the optics, 278 bands): 14 min on 16 vCPUs (Intel Xeon).", "r²SCAN single point with independent-particle optics (12 atoms, 4×4×4 k-mesh, 8×8×8 k-mesh for the optics, 139 bands): 78 s on 16 vCPUs (Intel Xeon).", "r²SCAN single point with independent-particle optics (12 atoms, 36 k-points, 139 bands, k·p interpolation between the k-points): 2.1 min on 4 vCPUs (Intel Xeon).", "Together these used 4.8 vCPU-hours."]}}